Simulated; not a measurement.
{"formula": "Sc4RhAu3", "space_group": "Pmmm", "property": "relaxed structure and formation energy", "method": {"name": "r²SCAN", "program": "our DFT code", "known_error": "On alloys and other crystals with few anions or none in our tests, it missed measured formation enthalpies by 0.05 eV per atom and volumes by 1.5% on average. Its competing phases and elements may have used any of our builds. Put on one zero, their energies agreed within 0.13 meV per atom in nine of ten, but about one magnetic run in fifty ended in another state."}, "notes": ["A learned potential took the relaxation's first steps, and DFT finished it. No distortion of lower symmetry was looked for, except any that an order of spins or orbitals brings, so the crystal may be unstable against one.", "The values with spin–orbit coupling rest on a further run, with no atom moved. All the others leave it out. In our tests on six compounds, our DFT code and VASP differed by 0.01 eV per atom on average in the coupling's effect on the formation energy.", "The hull is built from a list of measured and predicted phases of these elements, in the same method. Most of those were relaxed by a learned potential and then loosely by DFT, which in a few left the potential's cell as it was.", "In our tests the cohesive energies of 22 transition metals missed by 0.4 eV per atom on average, and a compound carries its elements' errors in proportion.", "The states at the Fermi level are averaged over about 0.1 eV.", "A label such as Sc1 counts that element's sites, in the structure's order.", "The formation energy is relative to hcp Sc (ferromagnetic in r²SCAN, unlike the real metal; the moments lower that metal by about 40 meV per Sc atom), fcc Rh and fcc Au.", "Our list of phases has no other structure of this formula, so none was compared."], "values": {"formation_energy_eV_per_atom": -0.884, "energy_above_hull_meV_per_atom": 29, "cohesive_energy_eV_per_atom": 4.86, "band_gap_eV": 0.0, "states_at_fermi_level_per_eV_per_atom": 0.65, "unenhanced_sommerfeld_coefficient_mJ_per_K2_per_mol_of_atoms": 1.52, "density_g_per_cm3": 9.7, "volume_Å3_per_atom": 18.7, "magnetic_order": "none", "formation_energy_with_spin_orbit_eV_per_atom": -0.91, "band_gap_with_spin_orbit_eV": 0.0, "states_at_fermi_level_with_spin_orbit_per_eV_per_atom": 0.68, "dimensions_of_bonding": 3, "is_polar": false, "nearest_neighbours_Å": {"Sc–Rh": 2.8, "Sc–Au": 2.86}, "neighbours": {"Sc1": "4 Au at 2.86 Å, 4 Rh at 2.90 Å and 6 Sc (4 at 3.27 and 2 at 3.34 Å)", "Sc2": "8 Au (4 at 2.90 and 4 at 2.92 Å) and 6 Sc (2 at 3.34 and 4 at 3.43 Å)", "Sc3": "2 Rh at 2.80 Å, 6 Au (4 at 2.90 and 2 at 2.98 Å) and 6 Sc (2 at 3.27, 2 at 3.34 and 2 at 3.43 Å)", "Rh": "8 Sc (4 at 2.80 and 4 at 2.90 Å) and 4 Au at 3.32 Å", "Au1": "8 Sc (4 at 2.90 and 4 at 2.98 Å) and 6 Au (2 at 3.34 and 4 at 3.37 Å)", "Au2": "8 Sc (2 at 2.86, 4 at 2.90 and 2 at 2.92 Å), 2 Rh at 3.32 Å and 4 Au (2 at 3.34 and 2 at 3.37 Å)"}, "shortest_distances_of_other_pairs_Å": {"Rh–Rh": 3.34}, "lowest_mixture_of_other_formulas": [{"formula": "ScAu", "space_group": "Cmcm", "share_of_atoms": 0.75, "formation_energy_eV_per_atom": -0.86, "structure_is_by_analogy": true}, {"formula": "ScRh", "space_group": "Pm-3m", "share_of_atoms": 0.25, "formation_energy_eV_per_atom": -1.075, "structure_is_from": "the Materials Project"}], "energy_above_that_mixture_meV_per_atom": 29}, "structure": {"cell": {"a": 3.344, "b": 4.744, "c": 9.431}, "sites": [["Sc", "1a", 0, 0, 0], ["Sc", "1c", 0, 0, 0.5], ["Sc", "2r", 0, 0.5, 0.2379], ["Rh", "1f", 0.5, 0.5, 0], ["Au", "1h", 0.5, 0.5, 0.5], ["Au", "2s", 0.5, 0, 0.2466]], "relaxed_in": "r²SCAN", "before_relaxation": {"source": "a calculated one from the Alexandria database", "space_group": "Pmmm", "cell": {"a": 3.404, "b": 4.741, "c": 9.428}, "sites": [["Sc", "1a", 0, 0, 0], ["Sc", "1c", 0, 0, 0.5], ["Sc", "2r", 0, 0.5, 0.2374], ["Rh", "1f", 0.5, 0.5, 0], ["Au", "1h", 0.5, 0.5, 0.5], ["Au", "2s", 0.5, 0, 0.2467]]}}, "notes_on_the_results": {"notes": ["The ScAu in the mixture lies 5 meV per atom below a measured form, which is in space group Pm-3m (COD 1510291).", "No lower state came from starting with parallel or opposed spins."]}, "run_times": {"relaxation_and_ground_state": ["The learned potential PET-MAD, first guess at the structure, which DFT may not use (8 atoms): 11 s on 4 vCPUs (AMD EPYC).", "Our DFT code, r²SCAN single point, 9 runs (8 atoms): from 9 s (216 k-points, light settings) to 25 s (576 k-points) on 4 vCPUs, summing to 2.4 min.", "Our DFT code, r²SCAN single point, 5 runs (16 atoms, spin-polarised, light settings): from 10 s to 13 s (both of those: 108 k-points) on 16 vCPUs, summing to 57 s.", "Our DFT code, r²SCAN relaxation, 2 runs (8 atoms): 10 s (252 k-points, 5 steps) and 12 s (576 k-points, 4 steps) on 16 vCPUs (AMD EPYC).", "Our DFT code, r²SCAN single point with band energies (8 atoms, 288 k-points, bands at 261 k-points): 10 s on 16 vCPUs (AMD EPYC).", "Our DFT code, r²SCAN single point with density of states (8 atoms, 150 k-points, 1,200-point k-mesh for the density of states): 9 s on 16 vCPUs (AMD EPYC).", "Our DFT code, r²SCAN+SOC single point with density of states (8 atoms, 150 k-points, 1,200-point k-mesh for the density of states): 28 s on 16 vCPUs (AMD EPYC).", "Together these used 44 vCPU-minutes."]}}